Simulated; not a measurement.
{"formula": "Rb3MnH8", "space_group": "P6_3mc", "property": "orbital make-up of the electronic states", "method": {"name": "r²SCAN, with Löwdin's projections of the states", "program": "our DFT code", "known_error": "In our tests on 61 crystals, our DFT code and VASP agreed within 0.05 eV on a centre and 1 point on a share nine times in ten, but another choice of orbitals often changes a share by 10 to 60% of itself, and typically moves a centre by 0.1 eV, or by 0.3 for an early metal's d and 0.7 for a metal's p."}, "notes": ["Our DFT code projects the states on free atoms' orbitals, made orthogonal by Löwdin's method, and our own script averages over energy, so counts and shares are approximate.", "A shell's centre is the mean energy of the middle 80% of its filled states, over all its element's atoms, and its marks are the means around their 10% and 90% points. Its count includes its share of the bonds, so a formally empty shell has one too.", "Energies are from the valence-band top, and states are counted down to −12 eV, or −17 for Rb 4p. A shell may have gaps between its marks, so its centre is a mean and needn't be a level. Weight in a distant band can pull a mark far out, and the centre too.", "The shares of the highest filled and the lowest empty state are means over any states that are degenerate with them. Those within 0.3 eV can differ, since a flatter band nearby can outweigh that state.", "The rest of the states lies in shells that aren't named, such as most elements' outer s, or in no orbital, as between the atoms. Most metals' empty p shells aren't projected on, so their neighbours' counts and shares take in part of that weight.", "These states are calculated without spin–orbit coupling, which would split Rb 4p.", "The remaining notes are on the crystal's structure and ground state.", "r²SCAN can choose the wrong magnetic order, or give one to a crystal that really has none."], "caution": "The crystal's structure or ground state is in some doubt; see the notes after the results.", "structure": {"cell": {"a": 8.127, "c": 6.593}, "sites": [["Rb", "6c", 0.1681, 0.8319, 0], ["Mn", "2b", "1/3", "2/3", 0.4916], ["H", "2a", 0, 0, 0.2498], ["H", "2b", "1/3", "2/3", 0.7284], ["H", "6c", 0.2239, 0.7761, 0.5545], ["H", "6c", 0.4185, 0.5815, 0.3308]], "relaxed_in": "r²SCAN", "starting_structure": "a calculated one from the Alexandria database"}, "values": {"filled_shells": {"Rb 4p": {"electrons_per_atom": 6.0, "centre_eV": -10.71, "lower_mark_eV": -11.0, "upper_mark_eV": -10.5}, "Mn 3d": {"electrons_per_atom": 5.7, "centre_eV": -2.31, "lower_mark_eV": -3.1, "upper_mark_eV": -1.3}, "H 1s": {"electrons_per_atom": 1.3, "centre_eV": -2.44, "lower_mark_eV": -5.1, "upper_mark_eV": -0.5}}, "shares_within_0.3_eV_of_the_valence_band_top_percent": {"H 1s": 88, "Mn 3d": 1, "the rest": 11}, "shares_within_0.3_eV_of_the_conduction_band_bottom_percent": {"Mn 3d": 85, "H 1s": 3, "the rest": 12}, "shares_of_the_highest_filled_state_percent": {"H 1s": 93, "the rest": 7}, "shares_of_the_lowest_empty_state_percent": {"Mn 3d": 81, "H 1s": 3, "the rest": 16}, "other_spins_edge_below_the_valence_band_top_eV": 0.0, "other_spins_edge_above_the_conduction_band_bottom_eV": 0.69, "top_and_bottom_have_opposite_spins": true}, "ground_state": {"method": "r²SCAN", "program": "our DFT code", "energy_above_hull_meV_per_atom": 35, "magnetic_order": "ferromagnetic"}, "notes_on_the_results": {"notes": ["The highest energy at which Rb 4p holds most of the states is −10.47 eV, and the next band begins 4.30 eV above that.", "The remaining notes are on the crystal's structure and ground state.", "Without a U, the gap in r²SCAN of a compound with moments on an open d shell can be several times too narrow."]}, "run_times": {"this_property": ["Our DFT code, r²SCAN single point with density of states (24 atoms, 4×4×4 k-mesh, 576-point k-mesh for the density of states, spin-polarised): 1.8 min on 16 vCPUs (Intel Xeon)."]}}